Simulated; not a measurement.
{"formula": "Cr5Te2Se6", "space_group": "C2/m", "property": "band gap", "method": {"name": "HSE06, without phonons or spin–orbit coupling", "program": "dft", "known_error": "In our tests HSE06 left no gap in two magnets that are measured to have one of about 1 eV or more."}, "notes": ["The calculation keeps the crystal's symmetry, so it could miss a gap that needs orbitals or charges to order, or atoms to pair.", "The remaining notes are on the crystal's structure and ground state.", "Without a U, r²SCAN can turn an insulating sulfide or selenide with moments into a metal, as r²SCAN did GaV₄S₈ in our tests, though most such metals had no gap in HSE06 either.", "r²SCAN can give a metal moments that are too large, or that the real one lacks, and can choose the wrong order.", "r²SCAN's large moments on Cr made several metals' volumes over 5% too large in our tests."], "caution": "The crystal's structure or ground state is in some doubt; see the notes after the results.", "values": {"band_gap_eV": 0.0}, "structure": {"cell": {"a": 11.835, "b": 7.356, "c": 8.718, "beta": 132.57}, "sites": [["Cr", "2a", 0, 0, 0], ["Cr", "4h", 0, 0.2576, 0.5], ["Cr", "4i", 0.2643, 0, 0.0014], ["Te", "4i", 0.4388, 0, 0.6637], ["Se", "4i", 0.0243, 0, 0.3219], ["Se", "8j", 0.2154, 0.2377, 0.1654]], "relaxed_in": "r²SCAN", "starting_structure": "a calculated one from the Open Quantum Materials Database"}, "ground_state": {"method": "r²SCAN", "program": "dft", "energy_above_hull_meV_per_atom": 40, "band_gap_eV": 0.0, "band_gap_with_spin_orbit_eV": 0.0, "magnetic_order": "ferromagnetic"}, "notes_on_the_results": {"notes": ["It isn't counted as a half-metal in HSE06: the minority spin has a gap of 1.57 eV, but the Fermi level lies at or beyond its lower edge.", "The remaining notes are on the crystal's structure and ground state.", "Another structure of this formula, one from OQMD in space group C2/m too but with its atoms arranged differently, lies 19 meV per atom below the crystal."]}, "run_times": {"this_property": ["HSE06 single point with band energies, 2 runs (13 atoms, 63 k-points, bands at 10 k-points, spin-polarised): 3.5 to 3.8 min each on 16 vCPUs (Intel Xeon).", "PBEsol+U single point, 6 runs (13 atoms, 12 k-points, spin-polarised): 15 to 27 s each on 4 vCPUs (Intel Xeon), summing to 1.9 min.", "PBEsol+U search for the lowest filling of the orbitals (13 atoms, 12 k-points, spin-polarised, light settings): 4.1 min on 4 vCPUs (Intel Xeon).", "Together these used 2.4 vCPU-hours."]}}